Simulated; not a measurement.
{"formula": "WPt12In3", "space_group": "P4/mmm", "property": "plasma frequency and Fermi velocity", "method": {"name": "r²SCAN", "program": "The DFT code and BoltzTraP2 26.3.1", "known_error": "In our tests on 28 metals, its plasma frequencies missed the measured ones by 13% in the median and were mostly too high, most of all in the magnets Fe and FeSn, at 1.7 and 2.6 times the measured."}, "notes": ["BoltzTraP2 interpolated the bands from 546 irreducible k-points. The sums over the Fermi surface are at 300 K, without spin–orbit coupling. The plasma frequency is Drude's, unscreened. All electrons are taken to have one mean free path λ, which isn't calculated. Correlations that make electrons heavier are left out.", "These are the figures of the magnetic order that is given, and can change much with that order."], "caution": "The crystal's structure or ground state is in some doubt; see the notes after the results.", "values": {"plasma_frequency_eV": 2.45, "rms_fermi_velocity_1e5_m_per_s": 2.74, "resistivity_times_mean_free_path_1e-16_ohm_m2": 25.6, "lowest_plasma_frequency_eV": 2.01, "highest_plasma_frequency_eV": 2.65, "resistivity_times_mean_free_path_along_best_axis_1e-16_ohm_m2": 21.8, "resistivity_times_mean_free_path_along_worst_axis_1e-16_ohm_m2": 39.5, "spin_polarisation_of_current_percent": 7}, "structure": {"cell": {"a": 3.997, "c": 15.991}, "sites": [["W", "1a", 0, 0, 0], ["Pt", "1c", 0.5, 0.5, 0], ["Pt", "1d", 0.5, 0.5, 0.5], ["Pt", "2h", 0.5, 0.5, 0.245], ["Pt", "4i", 0, 0.5, 0.1166], ["Pt", "4i", 0, 0.5, 0.3743], ["In", "1b", 0, 0, 0.5], ["In", "2g", 0, 0, 0.2518]], "relaxed_in": "r²SCAN", "starting_structure": "a calculated one from the Alexandria database"}, "ground_state": {"method": "r²SCAN", "program": "dft", "energy_above_hull_meV_per_atom": 0, "magnetic_order": "ferromagnetic", "kind_of_order_is_decided_in_this_method": false}, "notes_on_the_results": {"notes": ["The plasma frequency is 2.65 eV in the ab plane and 2.01 along c, with a root mean square of 2.45.", "The resistivity times λ is 21.8 × 10⁻¹⁶ Ω m² in the ab plane and 39.5 along c, with a harmonic mean of 25.6.", "The mean plasma frequency is 1.79 eV for the majority spin and 1.67 eV for the minority spin, which add in squares. In these sums the two spins have 0.27 and 0.22 states per eV and atom, with root-mean-square velocities of 2.68 and 2.81 × 10⁵ m/s. With one relaxation time, the current's spin polarisation is 7%, in favour of the majority spin.", "The remaining notes are on the crystal's structure and ground state.", "The magnetic order is undecided, since the lowest states are too close to rank with confidence. DFT often gives a metal weak moments that the real one lacks, so this one's may not be real."]}, "run_times": {"this_property": ["r²SCAN single point with band energies, 8 runs (16 atoms, 1,152 k-points, spin-polarised): from 37 s (bands at 40 k-points) to 3.9 min (bands at 320 k-points) on 16 vCPUs, summing to 11 min.", "BoltzTraP2, band interpolation and Boltzmann transport, 4 runs (16 atoms): from 4 s (24 bands, 40 irreducible k-points) to 8 s (24 bands, 546 irreducible k-points) on 4 vCPUs (AMD EPYC), summing to 21 s.", "Together these used 3.0 vCPU-hours."]}}